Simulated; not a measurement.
{"formula": "W5B21", "space_group": "P6_3/m", "property": "relaxed structure and ground state", "method": {"name": "rVV10", "program": "VASP 6.6.1", "in_general": "The crystal is relaxed with density functional theory in VASP, a plane-wave PAW code, using rVV10, a nonlocal van der Waals functional, with spin. DFT starts from a learned potential's guess (PET-MAD or PET-OMat) where that lies near the starting structure, and from the starting structure too where the guess goes far. A few collinear magnetic orders are tried wherever a moment survives, and the relaxation keeps the starting symmetry unless such an order lowers it. All this is at 0 K, for perfectly ordered crystals, without zero-point energy, spin–orbit coupling or a Hubbard U. VASP gives the energies, forces and stresses, and our own optimiser moves the atoms and the cell, with the stress corrected for the finite cutoff.", "caveats": ["The compound usually called WB₄ is really about WB₄.₂, with triangles of B in place of a third of the W on one site, at random. This is an ordered model of it. Stoichiometric WB₄, made under high pressure, is calculated apart."]}, "structure": {"cell": {"a": 9.009, "c": 6.407}, "sites": [["W", "2a", 0, 0, 0.25], ["W", "2c", "1/3", "2/3", 0.25], ["W", "6h", -0.001, 0.3353, 0.25], ["B", "6h", 0.5479, 0.3368, 0.25], ["B", "12i", 0.111, 0.2228, 0.0016], ["B", "12i", 0.1109, 0.5539, -0.0063], ["B", "12i", 0.2198, 0.4439, -0.0053]], "relaxed_in": "rVV10", "starting_structure": "a guess, made by ordering the partly filled sites of the structure that Lech et al. measured in 2015", "before_relaxation": {"space_group": "P6_3/m", "cell": {"a": 9.008, "c": 6.336}, "sites": [["W", "2a", 0, 0, 0.25], ["W", "2c", "1/3", "2/3", 0.25], ["W", "6h", 0, 0.3333, 0.25], ["B", "6h", 0.5479, 0.3333, 0.25], ["B", "12i", 0.1106, 0.2211, 0], ["B", "12i", 0.1122, 0.5561, 0], ["B", "12i", 0.2228, 0.4455, 0]]}}, "values": {"volume_Å3_per_atom": 8.66, "density_g_per_cm3": 8.45, "formation_energy_eV_per_atom": -0.188, "band_gap_eV": 0.0, "magnetic_order": "none"}, "notes_on_the_results": {"notes": ["Relaxed W₅B₂₁: space group P6_3/m, 52 atoms in the primitive cell, 8.66 Å³ per atom, 8.45 g/cm³", "Neighbours: W1 and W2 have 12 B at 2.36 to 2.39 Å and 3 W at 3.00 to 3.03 Å. W3 has 14 B at 2.32 to 2.65 Å and 2 W at 3.00 and 3.03 Å. B1 has 6 B (2 at 1.82, 2 at 1.85 and 2 at 1.88 Å) and 2 W at 2.58 and 2.65 Å. B2 has 3 B (1 at 1.73 and 2 at 1.74 Å) and 4 W (1 at 2.36, 2 at 2.37 and 1 at 2.38 Å). B3 and B4 have 4 B at 1.71 to 1.85 Å and 3 W at 2.32 to 2.39 Å.", "Formation energy: −0.188 eV per atom, from bcc W (space group Im-3m) and α-rhombohedral B (space group R-3m).", "Magnetism: no moments survive from a start with parallel spins.", "Band gap (rVV10): none, so it is a metal. The density of states at the Fermi level, averaged over about 0.1 eV, is 0.13 per eV per atom."]}, "run_times": {"this_calculation": ["The learned potential PET-MAD, first guess at the structure, which DFT may not use (52 atoms): 17 s on 4 vCPUs (Intel Xeon).", "VASP, rVV10 single point, 2 runs (52 atoms): 4.4 min (150 k-points) and 6.1 min (12 k-points, spin-polarised, light settings) on 32 vCPUs (Intel Xeon).", "The learned potential PET-OMat, finite-difference Hessian to precondition DFT's relaxation (52 atoms): 14 s on 4 vCPUs (AMD EPYC).", "VASP, rVV10 relaxation (52 atoms, 80 k-points, 5 steps): 18 min on 32 vCPUs (AMD EPYC).", "VASP, rVV10 single point with band energies (52 atoms, 150 k-points, bands at 40 k-points): 7.2 min on 32 vCPUs (Intel Xeon).", "Together these used 19 vCPU-hours."]}}